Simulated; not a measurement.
{"formula": "TlTiO(PO4)", "space_group": "Pna2_1", "property": "relaxed structure and ground state", "method": {"name": "PBE0", "program": "dft", "in_general": "The crystal is relaxed with density functional theory in a plane-wave PAW code, using PBE0, a hybrid functional with a quarter of exact exchange, with spin. DFT starts from a learned potential's guess (PET-MAD or PET-OMat) where that lies near the starting structure, and from the starting structure too where the guess goes far. A few collinear magnetic orders are tried wherever a moment survives, and the relaxation keeps the starting symmetry unless such an order lowers it. All this is at 0 K, for perfectly ordered crystals, without zero-point energy, spin–orbit coupling, a Hubbard U or long-range dispersion forces. Here r²SCAN relaxes each crystal first and searches its magnetic orders. PBE0 then relaxes it again on a coarser k-mesh, and its energy is corrected to the usual mesh by the change that r²SCAN shows between the two. In HSE06, where we tested it, that leaves an error of about 2 meV per atom in an insulator, and up to 20 in a metal. Where both functionals give a crystal no moments and a gap of over 0.15 eV, and r²SCAN shows that the coarser mesh displaces its structure, that is corrected in the same way.", "caveats": ["Here k is in the reciprocal axes of the conventional cell. PBE0 is meant for wide gaps. In our tests, those that it put under 5 eV were 0.5 eV too wide on average, though ZnO's and AgCl's were a little too narrow.", "Spin–orbit coupling, which is left out, may narrow this gap. In our tests on 202 insulators with thallium, pooled over methods from PBE and r²SCAN to hybrids and G₀W₀, it took 0.15 eV off the gap in the median, and up to 1.0."]}, "structure": {"cell": {"a": 12.978, "b": 6.511, "c": 10.563}, "sites": [["Tl", "4a", 0.102, 0.1936, 0], ["Tl", "4a", 0.116, 0.7894, 0.2445], ["Ti", "4a", 0.1305, 0.5001, 0.5731], ["Ti", "4a", 0.2459, 0.7661, 0.8233], ["P", "4a", 0.0009, 0.3381, 0.3163], ["P", "4a", 0.1813, 0.0047, 0.5644], ["O", "4a", 0.014, 0.5387, 0.6925], ["O", "4a", 0.0147, 0.485, 0.4276], ["O", "4a", 0.0945, 0.7992, 0.8374], ["O", "4a", 0.099, 0.2079, 0.2982], ["O", "4a", 0.1154, 0.195, 0.5913], ["O", "4a", 0.1162, 0.8141, 0.5349], ["O", "4a", 0.2227, 0.4607, 0.435], ["O", "4a", 0.2223, 0.5504, 0.6887], ["O", "4a", 0.249, 0.4612, 0.1795], ["O", "4a", 0.2474, 0.546, 0.9499]], "relaxed_in": "PBE0", "starting_structure": "a measured one from the Crystallography Open Database", "before_relaxation": {"space_group": "Pna2_1", "cell": {"a": 12.906, "b": 6.468, "c": 10.519}, "sites": [["Tl", "4a", 0.1027, 0.1958, 0], ["Tl", "4a", 0.1139, 0.79, 0.2428], ["Ti", "4a", 0.1283, 0.5003, 0.576], ["Ti", "4a", 0.2471, 0.7686, 0.825], ["P", "4a", 0.0012, 0.3343, 0.317], ["P", "4a", 0.1815, 0.0026, 0.5642], ["O", "4a", 0.0116, 0.539, 0.693], ["O", "4a", 0.0145, 0.482, 0.427], ["O", "4a", 0.0941, 0.805, 0.833], ["O", "4a", 0.0999, 0.204, 0.3], ["O", "4a", 0.1143, 0.19, 0.594], ["O", "4a", 0.115, 0.813, 0.534], ["O", "4a", 0.223, 0.465, 0.435], ["O", "4a", 0.2234, 0.545, 0.689], ["O", "4a", 0.2463, 0.459, 0.178], ["O", "4a", 0.2458, 0.545, 0.949]]}}, "values": {"volume_Å3_per_atom": 13.95, "density_g_per_cm3": 5.41, "band_gap_eV": 4.84, "least_direct_gap_eV": 4.85, "magnetic_order": "none"}, "measured": ["Measured at 293 K: a = 12.906 Å, b = 6.468 Å and c = 10.519 Å (European Journal of Solid State and Inorganic Chemistry 33, 607, 1996; COD 4030820). The relaxed volume is 1.6% larger. In the measured cell, the relaxed fractional coordinates put every atom within 0.06 Å of its measured place."], "notes_on_the_results": {"notes": ["Relaxed TlTiO(PO₄): space group Pna2_1, 64 atoms in the primitive cell, 13.95 Å³ per atom, 5.41 g/cm³", "Neighbours: Tl1 has 9 O at 2.69 to 3.21 Å [1 more O at 3.76 Å]. Tl2 has 8 O at 2.76 to 3.26 Å [1 more O at 3.41 Å]. Ti1 and Ti2 have 6 O at 1.74 to 2.15 Å [TiO₆ octahedron, uneven bonds, angles 81 to 101°]. P1 and P2 have 4 O at 1.53 to 1.55 Å. O1, O6 and O10 have 1 P at 1.53 to 1.55 Å, 1 Ti at 1.96 to 2.09 Å (P–O–Ti 132 to 135°) and 2 Tl at 2.78 to 3.26 Å. O2, O4 and O9 have 1 P at 1.53 to 1.54 Å, 1 Ti at 1.98 to 2.15 Å (P–O–Ti 131 to 135°) and 2 Tl (1 at 2.69 to 2.83 and 1 at 3.07 to 3.21 Å). O3 has 1 P at 1.54 Å, 1 Ti at 1.98 Å (P–O–Ti 136°) and 1 Tl at 3.09 Å. O5 has 1 P at 1.53 Å and 1 Ti at 2.01 Å (P–O–Ti 137°). O7 has 2 Ti at 1.78 and 1.90 Å (138° apart) and 2 Tl at 2.82 and 3.25 Å. O8 has 2 Ti at 1.74 and 2.02 Å (137° apart) and 2 Tl at 2.76 and 3.17 Å. The shortest Tl–P distance is 3.38 Å, Ti–Ti 3.44 Å, Tl–Ti 3.68 Å and Tl–Tl 3.69 Å.", "Formation energy: −2.477 eV per atom, from hcp Tl (space group P6_3/mmc), ω-Ti (space group P6/mmm; PBE0 puts this form 12 meV per atom lower than hcp Ti), black P (space group Cmce; measured enthalpies usually start from red P or else from white P, which lies higher) and O₂ molecules.", "Magnetism: no moments.", "r²SCAN had relaxed the crystal to 13.90 Å³ per atom.", "Band gap (PBE0): 4.84 eV, indirect, from a point near k = (0, 0, 0.44) to Γ. At their nearest, the two edges' k-points lie 0.26 Å⁻¹ apart. The least direct gap is 4.85 eV, at Γ. Spin–orbit coupling, which is left out, may narrow this gap. In our tests on 202 insulators with thallium, pooled over methods from PBE and r²SCAN to hybrids and G₀W₀, it took 0.15 eV off the gap in the median, and up to 1.0. On this structure r²SCAN's gap is 3.14 eV, and its least direct gap is 3.17 eV. Here k is in the reciprocal axes of the conventional cell. PBE0 is meant for wide gaps. In our tests, those that it put under 5 eV were 0.5 eV too wide on average, though ZnO's and AgCl's were a little too narrow."]}, "run_times": {"this_calculation": ["The learned potential PET-MAD, first guess at the structure, which DFT may not use (64 atoms): 16 s on 4 vCPUs (AMD EPYC).", "r²SCAN single point, 2 runs (64 atoms): 23 s (12 k-points, spin-polarised) and 29 s (54 k-points) on 16 vCPUs (AMD EPYC).", "r²SCAN single point (64 atoms, 4 k-points): 34 s on 4 vCPUs (AMD EPYC).", "r²SCAN relaxation, 2 runs (64 atoms): 49 s (12 k-points, 7 steps) and 61 s (54 k-points, 2 steps) on 16 vCPUs (Intel Xeon).", "PBE0 relaxation (64 atoms, 4 k-points, 7 steps): 2.2 min on 16 vCPUs (AMD EPYC).", "r²SCAN single point with band energies, 3 runs (64 atoms, 12 k-points): from 30 s (bands at 14 k-points) to 2.7 min (bands at 25 k-points) on 16 vCPUs (Intel Xeon), summing to 4.8 min.", "PBE0 single point with band energies (64 atoms, 8 k-points, bands at 3 k-points): 1.9 min on 32 vCPUs (AMD EPYC).", "Together these used 3.7 vCPU-hours."]}}